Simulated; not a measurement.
{"formula": "LiTaN2", "space_group": "C2/c", "property": "orbital make-up of the electronic states", "method": {"name": "r²SCAN, with Löwdin's projections of the states", "program": "our DFT code", "known_error": "In our tests on 61 crystals, our DFT code and VASP agreed within 0.05 eV on a centre and 1 point on a share nine times in ten, but another choice of orbitals often changes a share by 10 to 60% of itself, and typically moves a centre by 0.1 eV, or by 0.3 for an early metal's d and 0.7 for a metal's p."}, "notes": ["Our DFT code projects the states on free atoms' orbitals, made orthogonal by Löwdin's method, and our own script averages over energy, so counts and shares are approximate.", "A shell's centre is the mean energy of the middle 80% of its filled states, over all its element's atoms, and its marks are the means around their 10% and 90% points. Its count includes its share of the bonds, so a formally empty shell has one too.", "What a shell has below the lowest energy that is counted, as in the 2s bands of N, O and F, is left out, so its count can be short.", "Energies are from the valence-band top, and states are counted down to −12 eV. A shell may have gaps between its marks, so its centre is a mean and needn't be a level. Weight in a distant band can pull a mark far out, and the centre too.", "The shares of the highest filled and the lowest empty state are means over any states that are degenerate with them. Those within 0.3 eV can differ, since a flatter band nearby can outweigh that state.", "The rest of the states lies in shells that aren't named, such as most elements' outer s, or in no orbital, as between the atoms. Most metals' empty p shells aren't projected on, so their neighbours' counts and shares take in part of that weight.", "These states are calculated without spin–orbit coupling, which would split Ta 5d.", "The remaining notes are on the crystal's structure and ground state.", "The gap in r²SCAN is typically 20 to 30% too narrow, by our tests."], "caution": "The crystal's structure or ground state is in some doubt; see the notes after the results.", "values": {"filled_shells": {"Ta 5d": {"electrons_per_atom": 2.6, "centre_eV": -4.03, "lower_mark_eV": -5.5, "upper_mark_eV": -1.9}, "N 2p": {"electrons_per_atom": 4.3, "centre_eV": -2.89, "lower_mark_eV": -5.2, "upper_mark_eV": -0.7}}, "shares_within_0.3_eV_of_the_valence_band_top_percent": {"N 2p": 94, "Ta 5d": 3, "the rest": 3}, "shares_within_0.3_eV_of_the_conduction_band_bottom_percent": {"Ta 5d": 76, "N 2p": 19, "the rest": 4}, "shares_of_the_highest_filled_state_percent": {"N 2p": 97, "the rest": 2}, "shares_of_the_lowest_empty_state_percent": {"Ta 5d": 77, "N 2p": 18, "the rest": 5}}, "structure": {"cell": {"a": 5.984, "b": 11.949, "c": 5.386, "beta": 121.9}, "sites": [["Li", "4e", 0, 0.0539, 0.25], ["Li", "4e", 0, 0.822, 0.25], ["Ta", "4e", 0, 0.3052, 0.25], ["Ta", "4e", 0, 0.5663, 0.25], ["N", "8f", 0.2121, 0.4367, 0.2059], ["N", "8f", 0.2307, 0.3115, 0.7108]], "relaxed_in": "r²SCAN", "starting_structure": "a calculated one from the Alexandria database"}, "ground_state": {"method": "r²SCAN", "program": "our DFT code", "energy_above_hull_meV_per_atom": 9, "magnetic_order": "none"}, "notes_on_the_results": {"notes": ["The remaining notes are on the crystal's structure and ground state.", "The crystal lies 9 meV per atom above another structure of this formula, one from the Materials Project in space group I4_1/amd."]}, "run_times": {"this_property": ["Our DFT code, r²SCAN single point with density of states (16 atoms, 6×6×6 k-mesh, 12×12×12 k-mesh for the density of states): 20 s on 16 vCPUs (AMD EPYC)."]}}